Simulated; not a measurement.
{"formula": "Ba2Cu3AuSb4", "space_group": "P-4m2", "property": "surface energy and work function", "of": {"face": "(1 1 2)", "termination": "CuSb, with Ba2CuAuSb2 at 0.70 Å beneath it as cut"}, "method": {"name": "r²SCAN on a slab", "program": "dft", "known_error": "In our r²SCAN tests, work functions were 0.2 eV too low on average and up to 0.7 (37 faces of 16 crystals), and five elements' mean surface energies within 21% of measurement; compounds' are untested."}, "notes": ["The surface stress is rough: in our test on one face of a metal, it went from 0.8 to 1.9 N/m with the mesh and the thickness.", "The cut breaks 9.4 Ba–Sb (3.57 to 3.65 Å), 7.0 Ba–Cu (3.54 to 3.67 Å), 7.0 Cu–Sb (2.71 to 2.78 Å), 2.3 Au–Sb (2.78 Å) and 2.3 Ba–Au (3.54 Å) bonds per nm², besides 2.3 Cu–Au (3.37 Å) contacts, for the two new faces together.", "The slab is bare and stoichiometric. A learned potential (PET-OMat) chose its cut and starting positions, from which r²SCAN relaxed it, with its middle held. A reconstruction may have been missed, and no other thickness was tried.", "The values leave out spin–orbit coupling."], "structure": {"cell": {"a": 4.763, "c": 10.76}, "sites": [["Ba", "2g", 0, 0.5, 0.243], ["Cu", "1a", 0, 0, 0], ["Cu", "2g", 0, 0.5, 0.621], ["Au", "1b", 0.5, 0.5, 0], ["Sb", "1c", 0.5, 0.5, 0.5], ["Sb", "1d", 0, 0, 0.5], ["Sb", "2g", 0, 0.5, 0.8667]], "relaxed_in": "r²SCAN", "starting_structure": "a calculated one from the Alexandria database", "slab": {"atoms": 40, "thickness_A": 11.4, "surface_cell": {"a": 6.74, "b": 12.69, "gamma": 90.0}}}, "values": {"surface_energy_J_per_m2": 0.55, "work_function_eV": 3.88, "tensile_surface_stress_averaged_over_directions_N_per_m": 0.5, "outer_atoms_move_out_from_slab_middle_A": {"Sb": 0.1, "Cu": -0.55}}, "ground_state": {"method": "r²SCAN", "program": "dft", "energy_above_hull_meV_per_atom": 31, "magnetic_order": "none"}, "run_times": {"this_property": ["The learned potential PET-OMat, first guess at the structure, which DFT may not use (10 atoms): 10 s on 4 vCPUs (AMD EPYC).", "The learned potential PET-OMat, screening and relaxations of candidate slabs, 3 runs (at most 112 atoms): from 25 s (1 face) to 4.7 min (12 faces) on 16 vCPUs (Intel Xeon), summing to 5.7 min.", "r²SCAN relaxation in a fixed cell, 4 runs (cell with vacuum): from 20 s (10 atoms, 64 k-points, 4 steps) to 3.0 min (40 atoms, 18 k-points, 6 steps) on 16 vCPUs (Intel Xeon), summing to 7.3 min.", "r²SCAN single point, 7 runs: from 33 s (10 atoms, 1,008 k-points) to 2.4 min (40 atoms, 45 k-points, cell with vacuum) on 16 vCPUs (Intel Xeon), summing to 9.5 min.", "r²SCAN single point (10 atoms, 144 k-points, cell with vacuum): 1.7 min on 4 vCPUs (Intel Xeon).", "Together these used 6.1 vCPU-hours.", "These runs were for 4 cuts of its faces together."]}}